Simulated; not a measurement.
{"formula": "Fe3NiB2", "space_group": "Fmm2", "property": "magnetic ground state among collinear orders", "method": {"name": "r²SCAN", "program": "dft", "known_error": "On metals of V to Ni other than oxides and halides in our tests, it told rightly whether a magnet has a net moment or is an antiferromagnet in 82 of 96, made strong magnets' net moments 14% too large on average, and gave moments to 13 of 22 that have no magnetic order. Its competing phases and elements may have used any of our builds. Put on one zero, their energies agreed within 0.13 meV per atom in nine of ten, but about one magnetic run in fifty ended in another state."}, "notes": ["The moments are spins alone, and a site's is that within a sphere whose radius is about 0.4 of its atom's shortest bond.", "A label such as Fe1 counts that element's sites, in the structure's order.", "Moments that are too large can reverse the polarisation's sign, as they do in iron.", "r²SCAN puts the magnetic metals Cr, Fe and Co too low in energy beside many of their compounds, so one that has been made can seem unstable, most of all where that element is among its competing phases.", "In our tests r²SCAN made most magnetic metals' net moments too large, a few by over half. A weak moment can be several times too large, and even a large one may not be real."], "caution": "Some of these results are doubtful; see the notes after them.", "structure": {"cell": {"a": 4.2, "b": 7.152, "c": 7.188}, "sites": [["Fe", "4a", 0, 0, 0], ["Fe", "8c", 0, 0.165, 0.3367], ["Ni", "4a", 0, 0, 0.6656], ["B", "8b", 0.25, 0.25, 0.0872]], "relaxed_in": "r²SCAN", "starting_structure": "a calculated one from the Open Quantum Materials Database"}, "values": {"magnetic_order": "ferromagnetic", "kind_of_order_is_decided_in_this_method": true, "net_moment_μB_per_formula_unit": 7.39, "magnetisation_T": 1.6, "site_moments_μB": {"Fe1": 2.56, "Fe2": 2.37, "Ni": 0.5, "B": -0.13}, "spin_polarisation_at_fermi_level_percent": -43, "list_of_orders": [{"order": "parallel spins", "energy_meV_per_magnetic_atom": 0}, {"order": "spins opposed in none of the Fe2–Fe2 pairs at 2.43 Å and 1/4 of the Fe1–Fe2 pairs at 2.68 Å", "energy_meV_per_magnetic_atom": 130}, {"order": "spins opposed in half of the Fe2–Fe2 pairs at 2.43 Å and 1/4 of the Fe1–Fe2 pairs at 2.68 Å", "energy_meV_per_magnetic_atom": 154}]}, "ground_state": {"method": "r²SCAN", "program": "dft", "energy_above_hull_meV_per_atom": 21}, "notes_on_the_results": {"notes": ["By their coarse meshes of k-points, the list's energies can be several meV off.", "The polarisation is averaged over about 0.1 eV, and is negative since it favours the minority spin.", "This is the lowest state found from 17 collinear starts. The list's distances and energies, per Fe, are from rougher runs with fewer k-points, on the structure relaxed from parallel spins. With the two compared states relaxed and with the full k-points, the best other state lies 121 meV per Fe higher. The list leaves out further states, from +183 up."]}}